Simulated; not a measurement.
{"formula": "Sm3Rh4Ge13", "space_group": "Pm-3n", "property": "Bader charges", "method": {"name": "r²SCAN, with Bader's analysis of the density", "program": "our DFT code", "known_error": "In our tests on ten compounds of lanthanides with 4f in the core, our DFT code's charge on the lanthanide was 0.03 to 0.08 e higher than VASP's, and no other element's differed by more."}, "notes": ["A Bader charge is not an oxidation state: in a salt it's usually smaller, and in an alloy it also counts how the atoms share the space.", "Our own script averages the atoms' charges, and gives any maximum of the density on a bond between two like atoms of a non-metal or metalloid to those atoms.", "Electrons between the atoms, as in an electride, count as an atom's unless the density has a maximum there.", "The remaining notes are on the crystal's structure and ground state.", "Sm is calculated as trivalent, with its 4f electrons held in the core, so their moment and levels are left out. Its PAW file is pslibrary's, regenerated with an added f projector that was set by agreement with VASP."], "structure": {"cell": {"a": 9.02}, "sites": [["Sm", "6c", 0.25, 0, 0.5], ["Rh", "8e", 0.25, 0.25, 0.25], ["Ge", "2a", 0, 0, 0], ["Ge", "24k", 0, 0.1465, 0.3053]], "relaxed_in": "r²SCAN", "starting_structure": "a calculated one from the Materials Project"}, "values": {"mean_charges_e": {"Sm": 1.58, "Rh": -0.82, "Ge": -0.11}, "mean_basin_volumes_Å3": {"Sm": 17.5, "Rh": 18.1, "Ge": 18.6}}, "ground_state": {"method": "r²SCAN", "program": "our DFT code", "energy_above_hull_meV_per_atom": 84, "magnetic_order_without_4f_moments": "none"}, "run_times": {"this_property": ["Our DFT code, r²SCAN single point with Bader charges (40 atoms, 128 k-points): 85 s on 16 vCPUs (Intel Xeon)."]}}